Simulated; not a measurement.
{"formula": "C18H16O3", "space_group": "P2_1", "property": "Bader charges", "method": {"name": "r²SCAN+rVV10, with Bader's analysis of the density", "program": "our DFT code", "known_error": "In our tests on over 100 crystals, our DFT code's and VASP's mean charges of an element differed by 0.01 e in the median, and by about 0.3 e at most, in perchlorates, where our DFT code's match a calculation with all the electrons."}, "notes": ["Sites are numbered by element in the order of the structure's list, and are given only where an element's atoms differ by 0.05 e or more.", "A Bader charge is not an oxidation state: in a salt it's usually smaller, and in an alloy it also counts how the atoms share the space.", "Our own script averages the atoms' charges, and gives any maximum of the density on a bond between two like atoms of a non-metal or metalloid to those atoms.", "The remaining notes are on the crystal's structure and ground state.", "In a crystal of molecules, the gap in r²SCAN+rVV10 was typically 35 to 45% narrower than by G₀W₀ in our tests."], "values": {"mean_charges_e": {"C": 0.11, "H": 0.1, "O": -1.2}, "charges_of_unlike_sites_e": {"C1": -0.03, "C2": -0.02, "C3": -0.04, "C4": -0.04, "C5": -0.04, "C6": 0.53, "C7": 0.01, "C8": -0.05, "C9": -0.03, "C10": 0.44, "C11": -0.02, "C12": -0.02, "C13": -0.04, "C14": -0.03, "C15": 0.63, "C16": -0.03, "C17": -0.04, "C18": 0.85, "H1": 0.08, "H2": 0.05, "H3": 0.06, "H4": 0.06, "H5": 0.04, "H6": 0.07, "H7": 0.06, "H8": 0.05, "H9": 0.64, "H10": 0.04, "H11": 0.05, "H12": 0.1, "H13": 0.04, "H14": 0.08, "H15": 0.05, "H16": 0.06, "O1": -1.16, "O2": -1.22, "O3": -1.2}, "mean_basin_volumes_Å3": {"C": 10.3, "H": 6.0, "O": 15.6}}, "structure": {"cell": {"a": 3.865, "b": 9.669, "c": 17.703, "beta": 92.15}, "sites": [["C", "2a", 0.0045, 0, 0.0735], ["C", "2a", 0.0144, 0.0466, 0.3561], ["C", "2a", 0.0497, 0.0296, 0.4334], ["C", "2a", 0.0727, 0.969, 0.9989], ["C", "2a", 0.1252, 0.9141, 0.1315], ["C", "2a", 0.1491, 0.165, 0.3224], ["C", "2a", 0.2183, 0.1289, 0.4797], ["C", "2a", 0.2419, 0.106, 0.5603], ["C", "2a", 0.2637, 0.8515, 0.9826], ["C", "2a", 0.2601, 0.2869, 0.209], ["C", "2a", 0.321, 0.265, 0.367], ["C", "2a", 0.3136, 0.7949, 0.1153], ["C", "2a", 0.3537, 0.246, 0.4444], ["C", "2a", 0.3808, 0.7644, 0.0401], ["C", "2a", 0.4008, 0.1543, 0.6925], ["C", "2a", 0.3957, 0.1884, 0.6134], ["C", "2a", 0.4538, 0.7411, 0.2527], ["C", "2a", 0.4545, 0.7022, 0.1752], ["H", "2a", 0.0212, 0.5353, 0.0468], ["H", "2a", 0.057, 0.4381, 0.5406], ["H", "2a", 0.1217, 0.4709, 0.6791], ["H", "2a", 0.0666, 0.9402, 0.189], ["H", "2a", 0.1494, 0.5899, 0.9133], ["H", "2a", 0.1184, 0.0123, 0.58], ["H", "2a", 0.1645, 0.3861, 0.2289], ["H", "2a", 0.1917, 0.2739, 0.1493], ["H", "2a", 0.2963, 0.0356, 0.7711], ["H", "2a", 0.3259, 0.8303, 0.9245], ["H", "2a", 0.3441, 0.8381, 0.2703], ["H", "2a", 0.431, 0.3562, 0.3417], ["H", "2a", 0.4917, 0.3237, 0.4779], ["H", "2a", 0.4673, 0.1735, 0.972], ["H", "2a", 0.4756, 0.7841, 0.401], ["H", "2a", 0.4592, 0.7821, 0.7819], ["O", "2a", 0.1002, 0.1742, 0.2467], ["O", "2a", 0.2597, 0.0356, 0.7123], ["O", "2a", 0.4153, 0.0872, 0.8439]], "relaxed_in": "r²SCAN+rVV10", "starting_structure": "a measured one from the Crystallography Open Database"}, "ground_state": {"method": "r²SCAN+rVV10", "program": "our DFT code", "energy_above_hull_meV_per_atom": 197, "magnetic_order": "none"}, "notes_on_the_results": {"notes": ["The remaining notes are on the crystal's structure and ground state.", "Its volume ends 5% smaller than in the measured structure from which it began. The calculation leaves out thermal and zero-point expansion."]}, "run_times": {"this_property": ["Our DFT code, r²SCAN+rVV10 single point with Bader charges (74 atoms, 60 k-points): 48 s on 16 vCPUs (Intel Xeon)."]}}